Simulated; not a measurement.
{"formula": "BaAg2SiTe2Se2", "space_group": "C2", "property": "lattice thermal conductivity", "of": {"temperature_K": 300}, "method": {"name": "the phonons' Boltzmann equation with three-phonon, four-phonon and isotope scattering, and wave-like tunnelling between branches, on forces from r²SCAN+rVV10", "program": "The DFT code, phono3py 4.13 and FourPhonon 1.3, with our own scripts for the force constants", "known_error": "In our tests near 300 K, some in PBEsol, crystals that were too anharmonic for this method or had imaginary modes came out at 0.3 to 4 times the measured value."}, "notes": ["Te and Se are ordered here on sites with like surroundings, over which a real sample may mix them at random. The conductivity is the ordered model's. Scattering by disorder is left out, so the disordered alloy's may be several times lower, above all where it mixes unlike masses.", "Wavevectors q are in the reciprocal axes of the conventional cell.", "The values leave out spin–orbit coupling.", "The remaining notes are on the crystal's structure and ground state.", "r²SCAN+rVV10 puts Cu's and Ag's filled d levels too high, so such a compound's gap is typically 0.6 to 1.1 eV too narrow, and can close."], "caution": "Some of these results are doubtful; see the notes after them.", "structure": {"cell": {"a": 11.033, "b": 7.252, "c": 7.375, "beta": 129.48}, "sites": [["Ag", "4c", 0.1809, 0, 0.6712], ["Ba", "2a", 0, 0.0465, 0], ["Si", "2b", 0, 0.4889, 0.5], ["Te", "4c", 0.1448, 0.6968, 0.8532], ["Se", "4c", 0.1678, 0.3163, 0.4889]], "relaxed_in": "r²SCAN+rVV10", "starting_structure": "a calculated one from the Open Quantum Materials Database"}, "values": {"conductivity_W_per_m_K": null}, "ground_state": {"method": "r²SCAN+rVV10", "program": "dft", "energy_above_hull_meV_per_atom": 47, "magnetic_order": "none"}, "notes_on_the_results": {"notes": ["The conductivity isn't settled, since at 300 K the calculated widths of its phonons are on average 16.8% of their frequencies, counting none as over 100%, and we trust this perturbation theory only up to 8%. Without four-phonon scattering, whose calculated rates are unsure once they are so high, the mean width would be 7.4%. The fitted force constants give no imaginary phonon.", "The solution itself came to 0.34 W/(m K), as a mean over directions. That and the figures below may be far off, and count as no values. In our tests, crystals that were too anharmonic mostly came out at 0.4 to 0.9 times their measured conductivities, but CuI at 4 times. The force constants were fitted to the forces in 178 randomly displaced supercells, with Born charges found by perturbation theory with r²SCAN.", "By direction, the solution came to 0.31 W/(m K) along a, 0.46 along b and 0.30 along c, and its principal values are 0.26, 0.31 and 0.46. The lowest lies 20° from the normal to a and b.", "The heat capacity is 1.39 MJ/(m³ K). In displacements as large as classical thermal motion's, the cubic forces are 22% of the harmonic ones. The strongest bonds set that figure, which says little of a loosely held atom. Over all the modes, most of which carry little heat, the phonons' widths are on average 16.8% of their frequencies, and would be 7.4% without four-phonon scattering. Four-phonon collisions make 30% of the scattering of those that carry the heat.", "Half of the heat is carried by phonons below 22 cm⁻¹, and nine tenths below 111, in a spectrum that reaches 421 and whose widest gap runs from 194 to 352. Half is carried by free paths of over 4.2 nm, in modes that hold 0.71% of the heat capacity. Half is carried by phonons that are faster than 1.4 km/s, and half by those that live longer than 2.6 ps. These medians follow whichever modes still carry the heat, so more scattering can raise them.", "By frequency, in steps of 20 cm⁻¹ from zero, the shares of the heat are 42, 22, 7, 7, 6, 8 and 4%, with 3% above 140. By branch, counted from the lowest at each wavevector, the first 6 carry 20, 27, 16, 1, 1 and 1%, and the other 18 together 33%.", "These are the 8 modes with the largest shares of the heat on this mesh of 1,386 wavevectors, each with its number of equivalent wavevectors, its frequency, speed and lifetime, and their joint share: branch 3 at q = (0, 1/11, 0), ×2, 16 cm⁻¹, 3.6 km/s, 13 ps, 3.8%; branch 3 at q = (1/7, 1/11, 0), ×4, 21 cm⁻¹, 2.9 km/s, 6.1 ps, 2.5%; branch 2 at q = (1/7, 0, 0), ×2, 9 cm⁻¹, 1.6 km/s, 32 ps, 2.4%; branch 2 at q = (1/7, 1/11, −1/9), ×4, 11 cm⁻¹, 1.7 km/s, 16 ps, 2.0%; branch 2 at q = (0, 1/11, 0), ×2, 8 cm⁻¹, 1.8 km/s, 29 ps, 2.0%; branch 3 at q = (1/7, 1/11, −1/9), ×4, 22 cm⁻¹, 3.1 km/s, 4.1 ps, 1.8%; branch 2 at q = (1/7, 1/11, 0), ×4, 12 cm⁻¹, 1.7 km/s, 13 ps, 1.7%; branch 3 at q = (1/7, 0, 0), ×2, 15 cm⁻¹, 2.5 km/s, 8.9 ps, 1.6%. The modes nearest Γ also stand for the longer waves that the mesh misses, so their shares, and those of the lowest frequencies, depend on the mesh. The four-phonon rates are sampled at random, so the lifetime and share of a mode that is scattered mostly that way can be far off.", "It would be 31% higher without four-phonon scattering, 1% higher with one isotope of each element, and the same by relaxation times. Tunnelling between modes gives 50% of it, or 0.17 W/(m K), which is left out of the shares of the heat above. Our own correction for the longest sound waves, which phono3py's mesh samples poorly, gives 7% of the conductivity. In grains of 100 nm, whose walls scatter every phonon, it is 0.33 W/(m K), or 97% as much. That includes 0.17 W/(m K) of tunnelling, which was calculated again with the walls' scattering added to the modes' widths. Of the heat in those grains, tunnelling aside, half is carried below 25 cm⁻¹ and nine tenths below 114, and the lowest three branches carry 58%. With tunnelling, the conductivity within such a grain is 0.29 W/(m K) along a, 0.43 along b and 0.29 along c. Tunnelling isn't calculated again for the mean values without four-phonon scattering and with one isotope of each element, but is held at 0.17 W/(m K).", "By the fitted force constants, the lowest optical mode at Γ is 33 cm⁻¹, with 33% of its kinetic energy on Ba, 32% on Ag, 22% on Te and 12% on Se; and the lowest mode of the waves that double the cell, at q = (1/2, 1/2, 1/2), is 23 cm⁻¹, with 66% of its kinetic energy on Ag and 21% on Te. Under 40 cm⁻¹ the fit can be off by tens of cm⁻¹, and can hide a weak instability. A mode can be low because its atoms are heavy, so these shares needn't show which atom is held most loosely.", "At 300 K its phonons are strongly damped. Heat then also shifts their frequencies, which is left out, and can change the value by a third or more.", "A separate calculation of its harmonic spectrum, by frozen waves, found no imaginary mode at its own wavevectors."]}, "run_times": {"this_property": ["Drawing of randomly displaced supercells: 1 s on 4 vCPUs (AMD EPYC).", "r²SCAN+rVV10 single point, 182 runs: from 11 s (24 atoms, 32 k-points) to 47 s (40 atoms, 40 k-points) on 16 vCPUs, summing to 67 min.", "r²SCAN DFPT permittivity and Born charges with their ground state (8 atoms, 180 k-points, further k-points of its own for the field's response): 1.7 min on 16 vCPUs (AMD EPYC).", "phono3py and FourPhonon, phonon Boltzmann transport with three-phonon scattering and randomly sampled four-phonon processes, after a fit of force constants to given forces (8 atoms, 1,386 three-phonon q-points): 4.7 min on 16 vCPUs (Intel Xeon).", "Together these used 20 vCPU-hours."]}}